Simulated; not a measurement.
{"material": "La₂Ni₃ on ZnS(110)", "family": "metallic compounds on III–V and II–VI semiconductors", "design": {"semiconductor": "ZnS", "face": "(110)", "contact": "La2Ni3"}, "name": "La₂Ni₃ on ZnS(110)", "semiconductor": "ZnS", "semiconductor_face": "(110)", "contact": "La2Ni3", "contact_structure": "relaxed from COD 1540869", "contact_space_group": "Cmce", "spin": "none, so any magnetic order is left out", "terminating_element": null, "segregated_element": null, "method": "Periodic cells of alternating semiconductor and contact, each with two interfaces and its own orientation of the contact, which takes the strain. The learned potential PET-MAD chose each cell's endings and arrangement. Our DFT code then relaxed all but the semiconductor's middle in r²SCAN (PAW, 480 eV). A barrier joins r²SCAN's Fermi level to the bulk's HSE06 band edges through the electrostatic potential in that middle, with spin–orbit coupling in the valence edge. It and the interface energy are means of the cell's two interfaces. The interface energy is against the bulk semiconductor and the strained contact, whose strain energy is the learned potential's, at the chemical potentials given, which are in the middle of any range that is left free, and against the pure element for any added atoms. That with no reservoir has each cell at the potentials that favour it least, of those that the two crystals allow. A relaxation has settled once its forces are under 0.12 eV/Å and the next step promises under 0.03 eV, or once they are under 0.35 eV/Å and two steps have gained under 0.03 eV.", "check_against_measurements": {"summary": "This method failed its comparison with measurements on such contacts. Against 47 published barriers of cleanly laid contacts on III–V crystals, nearly all pure metals and two on an antimony-covered face, it was 0.30 eV off (root mean square), and 0.19 eV too low on average. The difference between two contacts on one crystal was 0.22 eV off, which is worse than the 0.17 eV of predicting none, though the difference between two semiconductors under one metal did beat that. These compounds, the ordered alloys and interface energies are unchecked. So these values are this method's, and aren't known to be a real contact's.", "properties": {}}, "notes": ["every interface is clean and at 0 K; the search lets the outer 3 to 4 Å of each crystal mix, which for a reactive metal can take up most or all of the contact, as that may be only 11 Å thick", "the search is short and can miss the lowest arrangement, and the barriers have no image lowering or band bending", "the k-mesh is shifted to leave out the zone's centre, so states at a band's very edge aren't sampled; a negative barrier means that the Fermi level lies in the band, and its size is rough", "VASP supplied the band edges' small steps from the k-mesh to the true extrema, and the spin–orbit shift", "the comparison with measurements above has no II–VI crystal; in a separate one, electron barriers on ZnS, ZnTe and CdTe were nearly 0.4 eV too low"], "caution": "Some of these results are doubtful; see the notes after them.", "electron_barrier_eV": 0.61, "hole_barrier_eV": 2.75, "hse06_band_gap_eV": 3.36, "interface_energy_J_per_m2": -2.16, "interface_energy_with_no_reservoir_J_per_m2": -0.88, "values_are": "means over the cells", "cells_without_a_result": 0, "barrier_standard_error_eV": 0.14, "barrier_standard_error_is": "from the 0.14 eV by which such a contact's cells usually scatter", "chemical_potentials_against_the_elements_eV": {"Zn": -0.98, "S": -0.98, "La": -0.34, "Ni": -0.23}, "cells": [{"contact_face": "(110)", "contact_strains_percent": [-0.6, -3.9], "area_angstrom2": 41.1, "formula": "La12Ni15S30Zn24", "electron_barrier_eV": 0.61, "hole_barrier_eV": 2.75, "interface_energy_J_per_m2": -2.16, "rough_electron_barriers_at_the_semiconductors_upper_and_lower_faces_from_the_field_in_its_middle_eV": [0.72, 0.51], "k_mesh": [6, 4, 1], "largest_force_eV_per_angstrom": 0.043, "relaxation_settled": true, "thickest_mixed_layer_angstrom": 2.1, "contact_atoms": 27, "contact_atoms_over_3.6_angstrom_from_the_semiconductors": 12, "structure_from_the_learned_potential": {"lattice_angstrom": [[0.0, 5.388, 0.0], [-7.62, 0.0, 0.0], [-0.109, -0.695, 39.862]], "species": ["Ni", "La", "Ni", "Ni", "S", "S", "La", "La", "S", "S", "S", "Zn", "Zn", "S", "S", "Zn", "Zn", "Zn", "Zn", "S", "S", "S", "S", "Zn", "Zn", "S", "S", "Zn", "Zn", "S", "S", "Zn", "Zn", "S", "S", "Zn", "Zn", "S", "S", "Zn", "Zn", "S", "S", "Zn", "Zn", "S", "S", "Zn", "Zn", "S", "S", "Zn", "Zn", "Zn", "Zn", "S", "S", "S", "La", "La", "S", "Ni", "Ni", "S", "La", "Ni", "Ni", "La", "Ni", "La", "Ni", "Ni", "La", "Ni", "La", "Ni", "Ni", "La", "Ni", "La", "Ni"], "cartesian_positions_angstrom": [[-6.34, 5.407, -17.605], [-5.223, 2.702, -17.384], [-0.625, 1.676, -16.7], [-2.694, 2.341, -15.639], [-6.96, 0.179, -15.533], [-4.777, 2.722, -14.587], [-4.154, 5.406, -14.273], [-0.015, 2.968, -14.346], [-1.923, 1.325, -13.321], [0.0, 4.051, -11.578], [-3.829, 4.171, -11.492], [-1.996, 2.699, -11.44], [-5.702, 3.027, -10.949], [-5.718, 1.31, -9.503], [-1.9, 1.386, -9.538], [-0.048, 5.386, -9.592], [-3.76, 5.409, -9.51], [-5.724, 2.696, -7.577], [-1.896, 2.702, -7.602], [-7.618, 4.059, -7.667], [-3.813, 4.04, -7.635], [-5.718, 1.338, -5.713], [-1.903, 1.346, -5.724], [-3.807, -0.004, -5.703], [-0.004, -0.007, -5.711], [-3.81, 4.041, -3.81], [0.0, 4.041, -3.81], [-1.905, 2.694, -3.81], [-5.715, 2.694, -3.81], [-1.905, 1.347, -1.905], [-5.715, 1.347, -1.905], [0.0, 0.0, -1.905], [-3.81, 0.0, -1.905], [0.0, 4.041, 0.0], [-3.81, 4.041, 0.0], [-5.715, 2.694, 0.0], [-1.905, 2.694, 0.0], [-5.715, 1.347, 1.905], [-1.905, 1.347, 1.905], [-3.81, 0.0, 1.905], [0.0, 0.0, 1.905], [-3.81, 4.041, 3.81], [0.0, 4.041, 3.81], [-1.905, 2.694, 3.81], [-5.715, 2.694, 3.81], [-1.922, 1.344, 5.726], [-5.697, 1.339, 5.713], [-0.002, 0.025, 5.685], [-3.806, -0.035, 5.733], [-0.01, 4.028, 7.573], [-3.799, 4.029, 7.711], [-5.733, 2.702, 7.585], [-1.887, 2.675, 7.62], [-7.613, -0.124, 9.478], [-3.819, 5.58, 9.44], [-5.79, 1.389, 9.485], [-1.809, 1.383, 9.566], [-3.912, 5.288, 11.854], [-2.731, 2.688, 12.036], [-6.687, 1.358, 12.282], [-7.637, 4.077, 11.661], [-5.586, 4.052, 12.577], [-0.89, 1.457, 14.377], [-4.911, 2.719, 14.167], [-3.752, 5.453, 14.76], [-2.707, 2.872, 14.999], [-6.352, 1.459, 15.549], [-7.591, 4.031, 15.002], [-4.55, 2.768, 16.536], [-1.378, 1.455, 17.124], [-2.636, 4.147, 17.214], [-6.536, 2.619, 17.868], [-5.392, 5.275, 17.931], [-0.773, 3.916, 18.708], [-3.807, 2.662, 19.403], [-2.606, 5.274, 19.5], [-6.478, 3.707, 20.111], [-7.809, 6.424, 20.277], [-4.57, 5.063, 20.864], [-1.708, 3.851, 22.253], [-2.752, 6.419, 21.795]]}, "structure_relaxed_in_r2scan": {"lattice_angstrom": [[0.0, 5.388, 0.0], [-7.62, 0.0, 0.0], [-0.107, -0.734, 39.932]], "species": ["Ni", "La", "Ni", "Ni", "S", "S", "La", "La", "S", "S", "S", "Zn", "Zn", "S", "S", "Zn", "Zn", "Zn", "Zn", "S", "S", "S", "S", "Zn", "Zn", "S", "S", "Zn", "Zn", "S", "S", "Zn", "Zn", "S", "S", "Zn", "Zn", "S", "S", "Zn", "Zn", "S", "S", "Zn", "Zn", "S", "S", "Zn", "Zn", "S", "S", "Zn", "Zn", "Zn", "Zn", "S", "S", "S", "La", "La", "S", "Ni", "Ni", "S", "La", "Ni", "Ni", "La", "Ni", "La", "Ni", "Ni", "La", "Ni", "La", "Ni", "Ni", "La", "Ni", "La", "Ni"], "cartesian_positions_angstrom": [[-6.295, 5.486, -17.567], [-5.221, 2.678, -17.376], [-0.684, 1.63, -16.712], [-2.726, 2.421, -15.655], [-7.004, 0.157, -15.536], [-4.769, 2.685, -14.579], [-4.074, 5.367, -14.373], [-0.015, 2.951, -14.364], [-1.932, 1.323, -13.276], [-0.012, 4.03, -11.529], [-3.82, 4.151, -11.491], [-1.994, 2.68, -11.435], [-5.69, 3.014, -10.985], [-5.717, 1.306, -9.501], [-1.903, 1.372, -9.504], [-0.05, 5.379, -9.604], [-3.759, 5.393, -9.542], [-5.724, 2.69, -7.592], [-1.898, 2.705, -7.601], [-7.617, 4.055, -7.65], [-3.815, 4.039, -7.627], [-5.717, 1.34, -5.707], [-1.904, 1.345, -5.711], [-3.808, -0.004, -5.718], [-0.003, -0.006, -5.723], [-3.81, 4.041, -3.81], [0.0, 4.041, -3.81], [-1.905, 2.694, -3.81], [-5.715, 2.694, -3.81], [-1.905, 1.347, -1.905], [-5.715, 1.347, -1.905], [0.0, 0.0, -1.905], [-3.81, 0.0, -1.905], [0.0, 4.041, 0.0], [-3.81, 4.041, 0.0], [-5.715, 2.694, 0.0], [-1.905, 2.694, 0.0], [-5.715, 1.347, 1.905], [-1.905, 1.347, 1.905], [-3.81, 0.0, 1.905], [0.0, 0.0, 1.905], [-3.81, 4.041, 3.81], [0.0, 4.041, 3.81], [-1.905, 2.694, 3.81], [-5.715, 2.694, 3.81], [-1.928, 1.351, 5.714], [-5.701, 1.344, 5.696], [-0.008, 0.042, 5.686], [-3.81, -0.029, 5.744], [-0.022, 4.035, 7.542], [-3.813, 4.048, 7.702], [-5.743, 2.715, 7.581], [-1.902, 2.684, 7.63], [-7.608, -0.119, 9.458], [-3.841, 5.613, 9.451], [-5.812, 1.4, 9.45], [-1.822, 1.388, 9.548], [-3.951, 5.352, 11.852], [-2.759, 2.745, 12.044], [-6.753, 1.39, 12.292], [-7.623, 4.104, 11.583], [-5.614, 4.068, 12.533], [-0.873, 1.515, 14.378], [-4.922, 2.76, 14.132], [-3.771, 5.48, 14.777], [-2.727, 2.869, 14.994], [-6.311, 1.444, 15.612], [-7.573, 4.048, 14.994], [-4.493, 2.726, 16.598], [-1.273, 1.473, 17.13], [-2.556, 4.151, 17.199], [-6.487, 2.552, 17.96], [-5.384, 5.194, 17.966], [-0.74, 3.905, 18.744], [-3.784, 2.617, 19.378], [-2.609, 5.252, 19.512], [-6.479, 3.663, 20.215], [-7.836, 6.32, 20.337], [-4.549, 4.99, 20.913], [-1.705, 3.742, 22.326], [-2.789, 6.352, 21.843]]}}], "notes_on_the_results": {"notes": ["in cell 1 the two interfaces together are rich in the semiconductor's anions, as the search could choose among a face's endings and add atoms; a real contact with fewer to draw on could have another barrier", "in its cell the two crystals have mixed, so the interface isn't abrupt: the barrier there is that of the mixed layer found, and not of the contact's own crystal and face, and the interface energy includes the heat of that reaction, as far as this thin cell and short search let it go", "the search could add or remove atoms at the chemical potentials given, as if from a reservoir, and the interface energy includes what that gained; had the two crystals been their only source, with pure elements left over, the same cells would give −0.88 J/m², or less if those elements reacted in turn", "the calculated gap is 0.2 to 0.4 eV narrower than the measured one"]}, "run_times": ["structure search with the learned potential PET-MAD (81 atoms): 635 s on 16 vCPUs (AMD EPYC).", "r²SCAN relaxation in our DFT code (81 atoms): 192 s on 16 vCPUs (Intel Xeon).", "r²SCAN single point in our DFT code (81 atoms): 252 s on 16 vCPUs (AMD EPYC)."]}